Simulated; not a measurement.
{"material": "amorphous C₅₆Si₄₄ at 2.537 g/cm³", "nominal_atomic_percent": {"C": 56.0, "Si": 44.0}, "how_its_cells_were_made": "Learned potentials (NEPs) cooled 6 melts of about 100 atoms (starting temperature 3700 to 4000 K) at 8.1 to 35 K/ps, at the stated density. Of several coolings of each, the amorphous one of lowest energy was annealed by the learned potential PET-MAD. The amorphous ones were 6 from the NEP fitted to PBEsol. VASP, in r²SCAN+rVV10 without spin, then relaxed each glass's atoms at 0 K. Springs hindered gas molecules from forming while it was hot. The density is an input. So fast a quench leaves far more dangling bonds than a real film has, and the composition may really crystallise or unmix.", "cell": "Number 6 of 6. One cell's values scatter about the glass's.", "atoms_in_the_cell": {"C": 56, "Si": 44}, "structure": {"method": "A learned potential's quench, last relaxed in r²SCAN+rVV10 by our DFT code.", "cubic_cell_side_angstrom": 10.77, "positions_angstrom": {"C": [[0.86, 9.14, 6.8], [3.6, 10.13, 8.17], [1.92, 2.09, 3.73], [2.28, 4.71, 0.95], [0.88, 3.72, 7.55], [2.98, 0.72, 8.03], [4.28, 6.9, 3.05], [0.34, 8.2, 1.56], [8.88, 9.54, 6.61], [1.28, 7.23, 4.43], [2.57, 2.37, 5.01], [4.94, 10.22, 8.83], [10.19, 1.1, 7.99], [8.98, 8.54, 9.4], [6.13, 9.24, 8.56], [10.38, 0.47, 4.65], [8.13, 4.68, 9.37], [8.1, 1.0, 1.09], [3.36, 5.3, 8.46], [6.64, 6.27, 7.23], [4.85, 1.07, 1.3], [4.83, 7.2, 10.59], [9.13, 3.44, 9.58], [6.63, 0.77, 3.65], [2.16, 0.92, 2.99], [9.39, 6.79, 6.34], [4.13, 9.81, 4.25], [8.11, 7.7, 10.4], [4.1, 7.6, 6.4], [1.08, 0.02, 2.55], [3.34, 9.5, 1.18], [3.8, 4.65, 0.8], [9.6, 5.31, 1.05], [6.35, 2.44, 8.7], [0.08, 4.26, 4.67], [5.11, 1.14, 6.19], [0.84, 10.68, 10.41], [0.19, 10.23, 3.7], [8.53, 3.71, 6.68], [1.45, 4.31, 10.64], [9.05, 0.51, 8.94], [6.1, 9.21, 1.26], [5.81, 5.21, 6.97], [9.25, 10.66, 1.16], [9.63, 1.54, 4.26], [3.07, 5.0, 5.28], [9.42, 6.59, 3.37], [5.11, 3.64, 3.06], [8.09, 3.56, 3.45], [8.72, 8.0, 3.34], [6.42, 8.7, 5.35], [5.57, 2.58, 5.67], [2.91, 9.98, 5.22], [6.95, 6.02, 1.65], [1.64, 5.12, 2.28], [10.54, 2.64, 1.65]], "Si": [[2.86, 8.96, 6.87], [4.77, 8.05, 4.57], [2.6, 6.11, 3.72], [5.16, 5.4, 2.2], [8.24, 8.33, 5.26], [8.02, 9.8, 8.25], [1.27, 9.03, 4.86], [6.54, 0.32, 1.89], [4.63, 10.38, 0.14], [1.21, 0.75, 8.8], [8.35, 5.51, 7.4], [8.92, 2.12, 2.53], [1.57, 3.88, 5.82], [10.48, 6.19, 4.85], [6.27, 8.18, 10.15], [6.62, 3.41, 7.0], [9.85, 9.25, 2.49], [10.0, 8.21, 7.42], [3.73, 10.74, 2.6], [1.52, 9.5, 1.06], [6.26, 3.99, 9.81], [5.79, 10.56, 4.94], [4.46, 8.02, 1.42], [3.2, 0.9, 6.02], [1.92, 4.37, 8.87], [5.85, 8.02, 7.02], [4.86, 3.02, 1.26], [0.14, 0.89, 1.18], [6.47, 2.61, 3.92], [8.2, 5.9, 0.03], [9.77, 10.07, 10.21], [0.02, 6.41, 1.97], [3.96, 5.75, 6.79], [8.09, 1.84, 9.86], [5.03, 1.23, 8.11], [9.23, 3.3, 4.95], [7.48, 7.88, 1.68], [9.94, 3.02, 7.87], [8.39, 5.2, 2.56], [0.8, 3.52, 3.02], [4.12, 3.5, 4.71], [10.34, 10.67, 6.48], [4.4, 5.52, 9.97], [10.4, 3.89, 0.24]]}}, "density": {"method": "It's an input.", "g_per_cm3": 2.54}, "pressure": {"method": "The static pressure at that density, in r²SCAN+rVV10 by our DFT code.", "known_error": "It was within 1.5 GPa of VASP's in 19 films. It depends on the quench, and isn't a prediction of a deposited film's stress.", "caution": "Some of these results are doubtful; see the notes after them.", "gpa": -10.8, "notes_on_the_results": {"caution": ["At this density the quenched network is strongly stretched, so the values below aren't those of a film that is free of stress."]}}, "thermal_conductivity": {"method": "Calculated by the harmonic theory of Allen and Feldman, in r²SCAN+rVV10 without spin, by our plane-wave PAW DFT code. That relaxed the cell's atoms again at its volume, to 0.003 eV/Å, and found its force constants by perturbation theory, at 500 eV and the k-point (¼, ¼, ¼). They were interpolated to 4×4×4 wavevectors. The long-ranged forces of the Born charges are left out in this cell, where the filled and empty levels at that k-point, which may be a defect's, lie within 0.5 eV, and the levels there are smeared by 0.05 eV. A mode's diffusivity sums its couplings to the others by the heat flux, and we gave that sum's delta function a Gaussian's standard deviation of 1.7 meV, which is four spacings of the lower half of the modes. The modes have Bose–Einstein statistics, and the structure is frozen at every temperature. Anharmonicity, the long free paths of sound waves, any electrons' heat and a film's interfaces are left out.", "known_error": "It failed its check, and can read far too low. For 17 films of silicon nitride, silicon and carbon at room temperature, it gave a median 0.7 of the measured value, and 0.4 to 1.0 for eight in ten. It told them apart no better than one constant does. Hydrogenated silicon came out at a third of the measured value, and a bulk diamond-like carbon at under a tenth. Three carbon films read 0.8 to 1.5 at room temperature, and 0.4 to 0.9 at 100 K.", "cautions": ["Some of these results are doubtful; see the notes after them."], "at_300_k_w_per_m_k": 1.2, "along_x_y_and_z_at_300_k_w_per_m_k": [1.23, 1.27, 1.1], "by_temperature_w_per_m_k": {"100 K": 0.503, "150 K": 0.783, "200 K": 0.979, "250 K": 1.11, "300 K": 1.2, "400 K": 1.31, "500 K": 1.37, "600 K": 1.4}, "notes_on_the_results": {"cautions": ["In this cell, halving or doubling the Gaussian changes the value at 300 K by 12%.", "In this cell, halving or doubling the Gaussian changes the value at 100 K by 26%."]}}, "run_times": ["r²SCAN+rVV10 relaxation, perturbation theory and Allen–Feldman sums in our DFT code (100 atoms): 457 s on 16 vCPUs (AMD EPYC)."]}